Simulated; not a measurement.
{"material": "amorphous Hf₀.₆Ga₀.₄O₁.₈ on Si", "family": "amorphous insulators on silicon, germanium and other cubic channels", "design": {"channel": "Si", "host": "Hf", "guest": "Ga", "share": 0.4, "nitrogen": 0}, "what": "one cell of amorphous Hf₀.₆Ga₀.₄O₁.₈", "formula": "Ga16Hf24O72", "method": "Quenched from the melt with the learned potential PET-MAD, which also gave the vibrations, and relaxed with its cell in r²SCAN (our DFT code). The gap with vibrations is from one snapshot, so its difference from the gap at rest is noisy. A gap is at Γ. It passes over one filled level for every 20 anions, and up to as many empty ones that are spread over fewer than ten atoms. The optical permittivity is from r²SCAN in VASP.", "check_against_measurements": {"summary": "This method failed its check, against internal photoemission from one group on 12 channels and photoemission from seven groups on silicon. Between channels, a change in the insulator's conduction edge over the channel's valence edge was 0.68 eV off (root mean square), where 0.5 was allowed and predicting no change gives 0.70. A change of insulator was 0.69 eV off for electrons, against 0.64, and 0.87 for holes, against 0.92. Without silica, both were about twice as far off as predicting no change. Against internal photoemission, the conduction edges of insulators other than silica lay 0.5 eV too low on silicon, on average, and 0.5 eV too high on germanium. Barriers for holes were 0.7 eV too high on average, and Al₂O₃'s and HfO₂'s on silicon 0.9 to 2.3 eV too high. Nine of the alloy channels weren't compared, SiGe among them. The channel's gap, which the barrier for electrons subtracts, is unchecked, as are the density, the permittivity and the bonds.", "properties": {}}, "caveats": ["By our own rule, a cell is partly crystallised if its cations' strongest Bragg peak is over half a perfect crystal's. Glassy ones have 0.15 to 0.4 of it, and some lie between.", "The hybrid's gaps of these glasses can miss those of real films by about 2 eV either way. Silica's is 9.9 eV against a measured 8.9 (Afanas'ev and Stesmans, 2000)."], "quench_ps": 14.7, "partly_crystallised": false, "density_g_cm3": 7.874, "optical_permittivity_zz": 3.987, "gap_ev": {"r2scan": 3.906, "hse06": 5.007, "dielectric_dependent_pbe0": 5.759, "dielectric_dependent_pbe0_with_vibrations": 5.576}, "cations": {"Ga": {"anions_around": 4.625, "median_bond_angstrom": 1.901}, "Hf": {"anions_around": 6.417, "median_bond_angstrom": 2.101}}, "largest_force_left_ev_angstrom": 0.037, "structure_from_learned_potential": {"lattice_angstrom": [[11.164, 0.0, 0.0], [0.0, 11.164, 0.0], [0.0, 0.0, 11.164]], "sites_fractional": [["O", 0.8739, 0.9515, 0.7826], ["O", 0.7136, 0.5205, 0.4935], ["O", 0.3555, 0.1722, 0.003], ["Hf", 0.3528, 0.8341, 0.0923], ["O", 0.3682, 0.667, 0.1789], ["Hf", 0.1726, 0.1479, 0.0752], ["Hf", 0.4838, 0.5047, 0.761], ["O", 0.9786, 0.6093, 0.1407], ["Hf", 0.5105, 0.7693, 0.6461], ["O", 0.1148, 0.7612, 0.2284], ["O", 0.837, 0.5619, 0.9225], ["O", 0.7362, 0.7879, 0.9271], ["O", 0.45, 0.6224, 0.5315], ["O", 0.1179, 0.1199, 0.2576], ["O", 0.1351, 0.4413, 0.4664], ["Hf", 0.1457, 0.3022, 0.3273], ["Ga", 0.0552, 0.3293, 0.5772], ["Hf", 0.8142, 0.3908, 0.2848], ["O", 0.4568, 0.0977, 0.2308], ["Hf", 0.1453, 0.9352, 0.2818], ["O", 0.4499, 0.8545, 0.494], ["Ga", 0.7659, 0.3802, 0.5824], ["Ga", 0.9539, 0.8135, 0.8216], ["Hf", 0.3908, 0.7183, 0.3693], ["O", 0.36, 0.8715, 0.2739], ["O", 0.0963, 0.3719, 0.727], ["O", 0.5563, 0.043, 0.9495], ["O", 0.1682, 0.4781, 0.2369], ["Ga", 0.9429, 0.1215, 0.2425], ["O", 0.8153, 0.0399, 0.5014], ["O", 0.8672, 0.4874, 0.6687], ["O", 0.3462, 0.9167, 0.9257], ["Ga", 0.287, 0.5243, 0.5271], ["O", 0.3533, 0.132, 0.5184], ["O", 0.5948, 0.2336, 0.1056], ["O", 0.5626, 0.6764, 0.3251], ["Hf", 0.8343, 0.6859, 0.0624], ["O", 0.6204, 0.36, 0.6662], ["Ga", 0.7112, 0.1454, 0.4182], ["O", 0.7708, 0.1097, 0.2622], ["O", 0.516, 0.1509, 0.7252], ["Ga", 0.7195, 0.6475, 0.8327], ["O", 0.2341, 0.7207, 0.995], ["O", 0.4891, 0.3454, 0.8705], ["O", 0.0572, 0.1152, 0.6902], ["Hf", 0.7877, 0.9034, 0.3543], ["Hf", 0.1943, 0.0532, 0.5757], ["Ga", 0.6136, 0.7388, 0.1846], ["Ga", 0.1253, 0.7445, 0.5579], ["O", 0.6384, 0.6447, 0.686], ["O", 0.5676, 0.1165, 0.4817], ["O", 0.4075, 0.6831, 0.7643], ["Hf", 0.9547, 0.4547, 0.824], ["O", 0.2874, 0.2146, 0.7792], ["Hf", 0.4627, 0.2555, 0.5776], ["Hf", 0.6242, 0.4266, 0.0488], ["O", 0.9052, 0.5246, 0.3425], ["O", 0.8073, 0.3557, 0.1084], ["O", 0.5965, 0.5444, 0.895], ["O", 0.6414, 0.443, 0.2476], ["O", 0.8657, 0.7106, 0.7299], ["O", 0.1678, 0.3017, 0.9683], ["O", 0.1994, 0.6225, 0.644], ["O", 0.5358, 0.8597, 0.1018], ["Hf", 0.6988, 0.9592, 0.8654], ["Ga", 0.3301, 0.5049, 0.1962], ["O", 0.7755, 0.7951, 0.204], ["O", 0.1182, 0.8034, 0.7904], ["O", 0.3244, 0.4926, 0.8588], ["O", 0.619, 0.9524, 0.3109], ["O", 0.1332, 0.0673, 0.9119], ["Hf", 0.6147, 0.0489, 0.1379], ["O", 0.5848, 0.898, 0.7425], ["Ga", 0.1149, 0.2202, 0.8194], ["O", 0.9593, 0.9588, 0.2989], ["Hf", 0.5604, 0.4988, 0.3975], ["O", 0.9816, 0.16, 0.084], ["O", 0.2165, 0.6811, 0.4241], ["Hf", 0.8327, 0.2155, 0.9918], ["O", 0.7497, 0.1346, 0.7878], ["O", 0.2146, 0.9634, 0.1176], ["O", 0.7512, 0.3021, 0.4299], ["O", 0.9903, 0.676, 0.488], ["Hf", 0.8802, 0.0933, 0.6631], ["O", 0.2936, 0.9874, 0.7152], ["O", 0.4356, 0.4139, 0.1056], ["Ga", 0.1993, 0.9336, 0.8442], ["O", 0.9489, 0.276, 0.8705], ["Hf", 0.8276, 0.6496, 0.5641], ["O", 0.076, 0.5681, 0.883], ["O", 0.7577, 0.7884, 0.481], ["O", 0.095, 0.9018, 0.5616], ["O", 0.9684, 0.7959, 0.9876], ["O", 0.3724, 0.518, 0.3591], ["Hf", 0.4393, 0.0131, 0.395], ["Ga", 0.6229, 0.255, 0.8013], ["Hf", 0.0629, 0.603, 0.3204], ["Ga", 0.0886, 0.7107, 0.0662], ["O", 0.715, 0.3335, 0.9127], ["Ga", 0.3213, 0.329, 0.9015], ["O", 0.3751, 0.4145, 0.6244], ["O", 0.896, 0.2681, 0.6038], ["O", 0.2474, 0.9851, 0.4141], ["O", 0.9682, 0.2842, 0.3001], ["O", 0.2718, 0.2659, 0.2046], ["Hf", 0.4054, 0.0764, 0.8464], ["Ga", 0.4286, 0.2422, 0.1437], ["O", 0.7654, 0.0472, 0.0255], ["O", 0.5055, 0.3376, 0.4307], ["Hf", 0.227, 0.6387, 0.8249], ["O", 0.6731, 0.6081, 0.0981], ["O", 0.1313, 0.2117, 0.4871]]}, "structure_after_r2scan": {"lattice_angstrom": [[11.257, -0.028, 0.05], [-0.028, 11.077, -0.08], [0.05, -0.08, 11.081]], "sites_fractional": [["O", 0.8763, 0.9514, 0.7809], ["O", 0.7088, 0.5183, 0.495], ["O", 0.3574, 0.1715, 0.0039], ["Hf", 0.3506, 0.8311, 0.0914], ["O", 0.3609, 0.6644, 0.1766], ["Hf", 0.1728, 0.1431, 0.0766], ["Hf", 0.4857, 0.5065, 0.7687], ["O", 0.9686, 0.6082, 0.1448], ["Hf", 0.5017, 0.7695, 0.6497], ["O", 0.114, 0.7603, 0.216], ["O", 0.8353, 0.565, 0.917], ["O", 0.7355, 0.7903, 0.9243], ["O", 0.4449, 0.6242, 0.5298], ["O", 0.1138, 0.1194, 0.2595], ["O", 0.1376, 0.4437, 0.4683], ["Hf", 0.1431, 0.3042, 0.3276], ["Ga", 0.0562, 0.3333, 0.58], ["Hf", 0.816, 0.3996, 0.2888], ["O", 0.4587, 0.0991, 0.2314], ["Hf", 0.1429, 0.9324, 0.2859], ["O", 0.4469, 0.8555, 0.4957], ["Ga", 0.7678, 0.3796, 0.5833], ["Ga", 0.9518, 0.8103, 0.8152], ["Hf", 0.3868, 0.7201, 0.3692], ["O", 0.3658, 0.8722, 0.273], ["O", 0.0983, 0.3779, 0.7309], ["O", 0.556, 0.0414, 0.9484], ["O", 0.1631, 0.4802, 0.2359], ["Ga", 0.9425, 0.1212, 0.2432], ["O", 0.8141, 0.04, 0.5023], ["O", 0.8712, 0.4876, 0.6664], ["O", 0.3459, 0.9136, 0.9248], ["Ga", 0.2916, 0.518, 0.5288], ["O", 0.3578, 0.1332, 0.5225], ["O", 0.5961, 0.2337, 0.1056], ["O", 0.5572, 0.6752, 0.3213], ["Hf", 0.8326, 0.6904, 0.0602], ["O", 0.6243, 0.3572, 0.6678], ["Ga", 0.713, 0.1456, 0.4177], ["O", 0.7726, 0.1072, 0.2614], ["O", 0.5184, 0.1489, 0.7271], ["Ga", 0.7188, 0.6489, 0.8274], ["O", 0.2307, 0.7226, 0.9869], ["O", 0.4919, 0.345, 0.8737], ["O", 0.0598, 0.1194, 0.6924], ["Hf", 0.7864, 0.9047, 0.3539], ["Hf", 0.1988, 0.0586, 0.5774], ["Ga", 0.6118, 0.7405, 0.1833], ["Ga", 0.1305, 0.7531, 0.5638], ["O", 0.6231, 0.6411, 0.6905], ["O", 0.5704, 0.1183, 0.4822], ["O", 0.4003, 0.6822, 0.7696], ["Hf", 0.9519, 0.4529, 0.8265], ["O", 0.2884, 0.2113, 0.7781], ["Hf", 0.4695, 0.2556, 0.5789], ["Hf", 0.6256, 0.4258, 0.0517], ["O", 0.9023, 0.5363, 0.3606], ["O", 0.8103, 0.3578, 0.1116], ["O", 0.598, 0.5456, 0.9004], ["O", 0.6446, 0.4438, 0.2505], ["O", 0.8573, 0.7123, 0.7206], ["O", 0.1699, 0.2986, 0.9706], ["O", 0.2031, 0.6217, 0.639], ["O", 0.5336, 0.8579, 0.0988], ["Hf", 0.6995, 0.9603, 0.8617], ["Ga", 0.3251, 0.5019, 0.1965], ["O", 0.7714, 0.8012, 0.1992], ["O", 0.1154, 0.7976, 0.7771], ["O", 0.3234, 0.4887, 0.8649], ["O", 0.6178, 0.952, 0.3109], ["O", 0.1372, 0.0616, 0.9121], ["Hf", 0.6132, 0.0466, 0.1363], ["O", 0.5821, 0.8982, 0.7424], ["Ga", 0.1173, 0.2208, 0.8223], ["O", 0.9579, 0.9564, 0.2995], ["Hf", 0.5578, 0.5012, 0.399], ["O", 0.9821, 0.1564, 0.0831], ["O", 0.2111, 0.7007, 0.4165], ["Hf", 0.8344, 0.2155, 0.9964], ["O", 0.7515, 0.1338, 0.7838], ["O", 0.218, 0.9641, 0.1231], ["O", 0.755, 0.3025, 0.4288], ["O", 0.9987, 0.6848, 0.491], ["Hf", 0.8847, 0.0927, 0.6626], ["O", 0.2954, 0.979, 0.7126], ["O", 0.437, 0.4132, 0.11], ["Ga", 0.2007, 0.925, 0.8425], ["O", 0.9504, 0.2754, 0.873], ["Hf", 0.836, 0.6443, 0.5503], ["O", 0.073, 0.5667, 0.8966], ["O", 0.7605, 0.7824, 0.474], ["O", 0.0951, 0.9113, 0.5546], ["O", 0.9696, 0.7913, 0.9805], ["O", 0.3663, 0.5169, 0.3609], ["Hf", 0.4404, 0.0128, 0.3953], ["Ga", 0.625, 0.2534, 0.8038], ["Hf", 0.0638, 0.6111, 0.3204], ["Ga", 0.0839, 0.6935, 0.0535], ["O", 0.7194, 0.3338, 0.9132], ["Ga", 0.3248, 0.3242, 0.9053], ["O", 0.3802, 0.4145, 0.6286], ["O", 0.8989, 0.2682, 0.6041], ["O", 0.2502, 0.9925, 0.4107], ["O", 0.9667, 0.2892, 0.2997], ["O", 0.2719, 0.2659, 0.2076], ["Hf", 0.4064, 0.0721, 0.8452], ["Ga", 0.4299, 0.2421, 0.1466], ["O", 0.7635, 0.0469, 0.0235], ["O", 0.5039, 0.338, 0.428], ["Hf", 0.2253, 0.629, 0.8223], ["O", 0.6762, 0.6072, 0.1006], ["O", 0.1336, 0.215, 0.4886]]}, "run_times": ["r²SCAN and HSE06 on the channel's crystal in our DFT code (8 atoms): 26 s on 16 vCPUs (Intel Xeon).", "melt, quench and vibrations of the glass with PET-MAD, 6 runs (112 atoms): 1,640 to 2,486 s each on 4 vCPUs (AMD EPYC).", "r²SCAN relaxation of the glass in our DFT code, 6 runs (112 atoms): 163 to 326 s each on 16 vCPUs (AMD EPYC, Intel Xeon).", "levels of the glass in our DFT code, once with HSE06 and twice with dielectric-dependent PBE0, 6 runs (112 atoms): 487 to 642 s each on 16 vCPUs (AMD EPYC).", "melt and quench of the insulator on the channel with PET-MAD, 10 runs (216 atoms): 595 to 1,636 s each on 16 vCPUs (AMD EPYC, Intel Xeon).", "r²SCAN relaxation of the stack in our DFT code, 10 runs (216 atoms): 131 to 555 s each on 16 vCPUs (AMD EPYC, Intel Xeon)."]}